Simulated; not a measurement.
{"formula": "Ge(SO3)2", "space_group": "P2_1/c", "property": "surface energy and band edges", "of": {"face": "(0 0 1)", "termination": "half a plane of O, with S at 0.45 Å, O at 1.21 Å, O at 1.64 Å, Ge at 1.83 Å, O at 2.02 Å, O at 2.45 Å, S at 3.21 Å and 2 O at 3.63 Å beneath it as cut"}, "method": {"name": "r²SCAN on a slab, with HSE06 for the band edges that are marked so", "program": "dft", "known_error": "In our tests on ten faces, ionisation energies were on average 0.4 eV off in HSE06 and 0.8 in r²SCAN, and up to 1.1 and 1.7 too low (MgO), and seven faces' affinities 0.3 and 0.4 eV off on average, and up to 0.9 and 1.2; the surface energy is untested."}, "notes": ["The band edges are the crystal's own, and leave out the face's states in the gap.", "The cut leaves half of one plane on each side, and a face that ends in a whole plane can have very different values.", "The cut breaks 6.1 Ge–O (1.88 Å) bonds per nm², for the two new faces together.", "The slab is bare and stoichiometric. A learned potential (PET-OMat) chose its cut and starting positions, from which r²SCAN relaxed it, with its middle held. A reconstruction may have been missed.", "The remaining notes are on the crystal's structure and ground state.", "The gap in r²SCAN is typically 20 to 30% too narrow, by our tests."], "values": {"surface_energy_J_per_m2": 0.66, "ionisation_energy_eV": 8.9, "electron_affinity_eV": 4.93, "ionisation_energy_hse06_eV": 9.68, "electron_affinity_hse06_eV": 4.61, "gap_at_face_eV": 2.91, "filled_surface_states_above_valence_top_eV": 1.06, "tensile_surface_stress_averaged_over_directions_N_per_m": 0.7, "outer_atoms_move_out_from_slab_middle_A": {"O": 0.29}}, "structure": {"cell": {"a": 4.907, "b": 6.643, "c": 8.67, "beta": 123.88}, "sites": [["Ge", "2a", 0, 0, 0], ["S", "4e", 0.32, 0.1866, 0.8086], ["O", "4e", 0.206, 0.0934, 0.2457], ["O", "4e", 0.2771, 0.1717, 0.9733], ["O", "4e", 0.3035, 0.7152, 0.5857]], "relaxed_in": "r²SCAN", "starting_structure": "a guess, made by putting other elements into another crystal's structure, and relaxing or resizing it with learned potentials", "slab": {"atoms": 54, "thickness_A": 21.6, "surface_cell": {"a": 4.91, "b": 6.64, "gamma": 90.0}}}, "ground_state": {"method": "r²SCAN", "program": "dft", "energy_above_hull_meV_per_atom": 32, "magnetic_order": "none"}, "run_times": {"this_property": ["The learned potential PET-OMat, first guess at the structure, which DFT may not use (18 atoms): 17 s on 4 vCPUs (AMD EPYC).", "The learned potential PET-OMat, screening and relaxations of candidate slabs, 4 runs (at most 128 atoms): from 2.8 min (1 face) to 18 min (12 faces) on 16 vCPUs (AMD EPYC), summing to 27 min.", "r²SCAN relaxation in a fixed cell, 8 runs (cell with vacuum): from 18 s (36 atoms, 12 k-points, 9 steps) to 90 s (90 atoms, 9 k-points, 9 steps) on 16 vCPUs, summing to 5.5 min.", "r²SCAN single point, 8 runs (cell with vacuum): from 11 s (36 atoms, 20 k-points) to 30 s (90 atoms, 12 k-points) on 16 vCPUs (AMD EPYC), summing to 2.6 min.", "r²SCAN single point, 7 runs: from 8 s (18 atoms, 60 k-points) to 23 s (54 atoms, 4 k-points, cell with vacuum) on 4 vCPUs (AMD EPYC), summing to 1.8 min.", "r²SCAN single point with band energies, 4 runs (cell with vacuum): from 31 s (54 atoms, 15 k-points, bands at 29 k-points) to 60 s (90 atoms, 12 k-points, bands at 16 k-points) on 16 vCPUs (AMD EPYC), summing to 3.0 min.", "r²SCAN single point with band energies, 2 runs (18 atoms, bands at 1 k-point): 9 s (24 k-points) and 10 s (36 k-points) on 4 vCPUs (Intel Xeon).", "HSE06 single point with band energies (18 atoms, 24 k-points, bands at 1 k-point): 9 s on 16 vCPUs (AMD EPYC).", "HSE06 single point, 4 runs (cell with vacuum): from 31 s to 64 s (both of those: 54 atoms, 4 k-points) on 16 vCPUs, summing to 3.2 min.", "Together these used 11 vCPU-hours.", "These runs were for 4 cuts of its faces together."]}}